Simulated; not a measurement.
{"formula": "Li2BeSiO4", "space_group": "Pc", "property": "dielectric response", "method": {"name": "r²SCAN perturbation theory, at 0 K", "program": "dft", "known_error": "In our tests against measurements, in r²SCAN, electronic permittivities of main-group and closed-shell compounds were typically 4% too high (65 crystals), and static ones under 20 were 4% off (85, mostly measured at room temperature)."}, "notes": ["The indices and the reflectance, at normal incidence, hold well below the gap and above the vibrations, and the polarisability is by Clausius and Mossotti's relation. A single permittivity is a mean over directions, and the single index and the reflectance follow from the mean electronic permittivity. The principal indices are listed lowest first, and the birefringence is their spread.", "Tensors have x along a and y in the plane of a and b, and a Born tensor is that of the atom at its site's listed position, with a row for each direction of the field. An element's sites are numbered in the structure's order.", "The listed frequencies are harmonic, at Γ and transverse, with each degenerate set given once. Stability away from Γ wasn't calculated.", "The static permittivity is for a cell that keeps its shape, so it leaves out any part from a piezoelectric strain.", "The remaining notes are on the crystal's structure and ground state.", "The gap in r²SCAN is typically 20 to 30% too narrow, by our tests."], "structure": {"cell": {"a": 4.691, "b": 4.933, "c": 7.675, "beta": 127.68}, "sites": [["Li", "2a", 0, 0.1649, 0], ["Li", "2a", 0.2525, 0.3243, 0.7523], ["Be", "2a", 0.5118, 0.1792, 0.5012], ["Si", "2a", 0.7609, 0.3209, 0.2501], ["O", "2a", 0.1371, 0.3006, 0.2805], ["O", "2a", 0.4536, 0.1423, 0.0341], ["O", "2a", 0.6398, 0.361, 0.7197], ["O", "2a", 0.8272, 0.1995, 0.4697]], "relaxed_in": "r²SCAN", "starting_structure": "a calculated one from the Materials Project"}, "values": {"static_permittivity": 6.12, "electronic_permittivity": 2.67, "ionic_permittivity": 3.46, "refractive_index": 1.63, "principal_refractive_indices": [1.624, 1.635, 1.64], "birefringence": 0.016, "reflectance_below_the_gap": 0.058, "electronic_polarisability_Å3_per_formula_unit": 5.99, "static_permittivity_tensor": [[6.64, 0, -0.01], [0, 6.08, 0], [-0.01, 0, 5.65]], "electronic_permittivity_tensor": [[2.69, 0, 0], [0, 2.67, 0], [0, 0, 2.64]], "born_charges_e": [{"site": "Li1", "mean": 1.02, "tensor": [[1.05, -0.01, -0.03], [0.01, 1.02, -0.02], [0.02, 0.03, 1.0]]}, {"site": "Li2", "mean": 1.04, "tensor": [[1.06, -0.05, 0], [-0.01, 0.98, 0], [0.01, 0, 1.07]]}, {"site": "Be", "mean": 1.89, "tensor": [[1.88, -0.07, 0.14], [0.03, 1.97, 0.1], [-0.14, -0.13, 1.81]]}, {"site": "Si", "mean": 3.0, "tensor": [[3.07, 0.04, -0.09], [-0.01, 2.98, 0.08], [0.08, -0.1, 2.96]]}, {"site": "O1", "mean": -1.74, "tensor": [[-2.2, 0.11, -0.29], [0.09, -1.37, 0.07], [-0.28, 0.15, -1.64]]}, {"site": "O2", "mean": -1.75, "tensor": [[-1.45, -0.01, -0.13], [0.02, -2.01, -0.37], [-0.13, -0.41, -1.78]]}, {"site": "O3", "mean": -1.74, "tensor": [[-1.45, -0.08, 0.05], [-0.1, -2.13, -0.3], [0.07, -0.3, -1.63]]}, {"site": "O4", "mean": -1.73, "tensor": [[-1.97, -0.13, 0.35], [-0.13, -1.43, 0.14], [0.37, 0.23, -1.79]]}], "infrared_active_frequencies_cm-1": [208, 234, 237, 273, 292, 308, 312, 337, 348, 371, 388, 390, 400, 402, 412, 437, 441, 458, 463, 464, 484, 487, 492, 500, 503, 538, 543, 544, 568, 582, 607, 694, 704, 712, 717, 732, 762, 865, 887, 895, 906, 917, 919, 942, 983], "permittivity_that_each_adds": [0.0, 0.0, 0.01, 0.0, 0.0, 0.01, 0.0, 0.0, 0.0, 0.01, 0.03, 0.64, 0.02, 0.2, 0.03, 0.03, 0.01, 0.0, 0.11, 0.27, 0.11, 0.03, 0.05, 0.01, 0.07, 0.17, 0.15, 0.11, 0.05, 0.07, 0.01, 0.24, 0.09, 0.09, 0.15, 0.13, 0.0, 0.01, 0.01, 0.2, 0.04, 0.1, 0.14, 0.03, 0.02], "other_optical_frequencies_cm-1": [], "highest_polar_longitudinal_frequency_cm-1": 1068}, "measured": ["Measured: refractive index 1.638 (liberite, at 589 nm, greatest principal value).", "Measured: refractive index 1.622 (liberite, at 589 nm, least principal value)."], "ground_state": {"method": "r²SCAN", "program": "dft", "energy_above_hull_meV_per_atom": 0, "magnetic_order": "none"}, "notes_on_the_results": {"notes": ["Of the 3.46 that the ions add to the mean permittivity, 0.64 comes from the vibration at 390 cm⁻¹ (kinetic energy 84% Li and 13% O). The polar vibrations' mean frequency, weighted by what each adds and taken over inverse squares, is 515 cm⁻¹.", "The lowest optical vibration's kinetic energy is 65% O, 23% Si and 10% Li, and the highest one's 59% O and 39% Si."]}, "run_times": {"this_property": ["r²SCAN DFPT Γ-point phonons, permittivity and Born charges with their ground state (16 atoms, 72 k-points, further k-points of its own for the field's response): 86 s on 4 vCPUs (AMD EPYC)."]}}